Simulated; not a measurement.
{"formula": "HfNbSn", "space_group": "I4mm", "property": "relaxed structure and formation energy", "method": {"name": "r²SCAN", "program": "dft", "known_error": "On alloys and other crystals with few anions or none in our tests, it missed measured formation enthalpies by 0.05 eV per atom and volumes by 1.5% on average. Its competing phases and elements may have used any of our builds. Put on one zero, their energies agreed within 0.13 meV per atom in nine of ten, but about one magnetic run in fifty ended in another state."}, "notes": ["A learned potential took the relaxation's first steps, and DFT finished it. No distortion of lower symmetry was looked for, except any that an order of spins or orbitals brings, so the crystal may be unstable against one.", "The values with spin–orbit coupling rest on a further run, with no atom moved and the spins started along c. All the others leave it out.", "The hull is built from a list of measured and predicted phases of these elements, in the same method. Most of those were relaxed by a learned potential and then loosely by DFT, which in a few left the potential's cell as it was.", "In our tests the cohesive energies of 22 transition metals missed by 0.4 eV per atom on average, and a compound carries its elements' errors in proportion.", "The states at the Fermi level are averaged over about 0.1 eV.", "The formation energy is relative to hcp Hf, bcc Nb and grey Sn.", "r²SCAN puts grey tin, the reference for Sn, about 0.1 eV per atom too far below white tin, the metal (against the real difference in Mehl et al., arXiv:2010.07168). So a metal's formation energy can be about 0.1 eV too high for each Sn atom, as our fit to measured intermetallics also finds, with a wide scatter. That changes its energy above the hull only where elemental Sn is a competing phase.", "r²SCAN can give a metal moments that are too large, or that the real one lacks, and can choose the wrong order."], "caution": "Some of these results are doubtful; see the notes after them.", "structure": {"cell": {"a": 3.627, "c": 9.291}, "sites": [["Hf", "2a", 0, 0, 0], ["Nb", "2a", 0, 0, 0.3338], ["Sn", "2a", 0, 0, 0.6736]], "relaxed_in": "r²SCAN", "before_relaxation": {"source": "a calculated one from the Alexandria database", "space_group": "I4mm", "cell": {"a": 3.633, "c": 9.335}, "sites": [["Hf", "2a", 0, 0, 0], ["Nb", "2a", 0, 0, 0.3369], ["Sn", "2a", 0, 0, 0.6747]]}}, "values": {"formation_energy_eV_per_atom": -0.255, "energy_above_hull_meV_per_atom": 94, "cohesive_energy_eV_per_atom": 5.61, "band_gap_eV": 0.0, "states_at_fermi_level_per_eV_per_atom": 0.51, "unenhanced_sommerfeld_coefficient_mJ_per_K2_per_mol_of_atoms": 1.21, "density_g_per_cm3": 10.6, "volume_Å3_per_atom": 20.37, "magnetic_order": "antiferromagnetic", "kind_of_order_is_decided_in_this_method": false, "net_moment_μB_per_formula_unit": 0.0, "formation_energy_with_spin_orbit_eV_per_atom": -0.259, "band_gap_with_spin_orbit_eV": 0.0, "states_at_fermi_level_with_spin_orbit_per_eV_per_atom": 0.52, "dimensions_of_bonding": 3, "is_polar": true, "nearest_neighbours_Å": {"Nb–Sn": 2.97, "Hf–Nb": 2.99}, "neighbours": {"Hf": "5 Nb (4 at 2.99 and 1 at 3.10 Å), 5 Sn at 3.03 Å and 4 Hf at 3.63 Å", "Nb": "5 Sn (4 at 2.97 and 1 at 3.16 Å) and 5 Hf (4 at 2.99 and 1 at 3.10 Å)", "Sn": "5 Nb (4 at 2.97 and 1 at 3.16 Å) and 5 Hf at 3.03 Å"}, "shortest_distances_of_other_pairs_Å": {"Nb–Nb": 3.63, "Sn–Sn": 3.63}, "lowest_mixture_of_other_formulas": [{"formula": "Hf5Sn3", "space_group": "P6_3/mcm", "share_of_atoms": 0.333, "formation_energy_eV_per_atom": -0.433, "structure_is_from": "the Materials Project"}, {"formula": "Nb3Sn", "space_group": "Pm-3n", "share_of_atoms": 0.333, "formation_energy_eV_per_atom": -0.226, "structure_is_from": "the Materials Project"}, {"formula": "Hf3Nb2Sn3", "space_group": "P6_3/mcm", "share_of_atoms": 0.333, "formation_energy_eV_per_atom": -0.385, "structure_is_by_analogy": true}], "energy_above_that_mixture_meV_per_atom": 93}, "notes_on_the_results": {"notes": ["The crystal lies 94 meV per atom above another structure of this formula, one from Alexandria in space group I4/mmm. That structure has a formation energy of −0.350 eV per atom and 20.9 Å³ per atom, and is listed with 6 atoms in its primitive cell. On its own mesh of k-points, that structure's gap is zero in r²SCAN.", "The magnetic order is undecided, since the lowest states are too close to rank with confidence."]}, "run_times": {"relaxation_and_ground_state": ["The learned potential PET-MAD, first guess at the structure, which DFT may not use (3 atoms): 8 s on 4 vCPUs (AMD EPYC).", "r²SCAN single point, 6 runs: from 10 s (3 atoms, 512 k-points, light settings) to 73 s (6 atoms, 288 k-points, spin-polarised, light settings) on 4 vCPUs (Intel Xeon), summing to 2.5 min.", "r²SCAN single point, 2 runs (spin-polarised): 9 s (6 atoms, 1,944 k-points) and 27 s (12 atoms, 144 k-points, light settings) on 16 vCPUs.", "r²SCAN relaxation (3 atoms, 600 k-points, spin-polarised, 5 steps): 31 s on 4 vCPUs (Intel Xeon).", "r²SCAN relaxation (3 atoms, 3,888 k-points, spin-polarised, 4 steps): 28 s on 16 vCPUs (Intel Xeon).", "r²SCAN single point (6 atoms, 256 k-points, spin-polarised, light settings): 84 s on 4 vCPUs (Intel Xeon).", "r²SCAN single point with band energies (6 atoms, 1,944 k-points, bands at 178 k-points, spin-polarised): 51 s on 16 vCPUs (Intel Xeon).", "r²SCAN single point with density of states (6 atoms, 144 k-points, 1,152-point k-mesh for the density of states, spin-polarised): 51 s on 4 vCPUs (Intel Xeon).", "r²SCAN+SOC single point with density of states (6 atoms, 144 k-points, 1,152-point k-mesh for the density of states): 11 s on 16 vCPUs (AMD EPYC).", "Together these used 55 vCPU-minutes."]}}